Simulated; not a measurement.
{"formula": "CaZrPd6", "space_group": "P4/mmm", "property": "optical response and colour of a metal", "method": {"name": "r²SCAN", "program": "dft", "known_error": "In our tests on 21 metals, its reflectance near 633 nm missed the measured one by 4 percentage points in the median, but by 19 to 28 in copper, TiN and AuAl₂, and in an earlier test by 38 in VN."}, "notes": ["The spectrum is that of independent particles, without local fields or spin–orbit coupling. The free electrons' damping isn't calculated, but taken as 0.1 eV. The transitions between bands are smeared by 0.1 eV, and their lifetimes, which would smooth peaks and dips, are left out.", "A reflectance is a flat surface's at normal incidence, and the colour is that of its mirror reflection in daylight. They and ε are means over polarisations. The film is free-standing and has that mean ε, and the sunlight is AM1.5G. The sphere is far smaller than the wavelength, and a value for a range is a mean over photon energy.", "The lowest plasmon is taken as the first energy at which ε₁ rises through zero with an ε₂ under 2, or under 5 if that zero is sharp. The strongest peak of energy loss can lie far higher. Over 8 eV ε₁ often grazes zero, so the plasmon can be many eV wide, and another zero could have counted. Its energy hasn't been tested against measurement."], "structure": {"cell": {"a": 4.046, "c": 8.087}, "sites": [["Ca", "1a", 0, 0, 0], ["Zr", "1b", 0, 0, 0.5], ["Pd", "1c", 0.5, 0.5, 0], ["Pd", "1d", 0.5, 0.5, 0.5], ["Pd", "4i", 0, 0.5, 0.2623]], "relaxed_in": "r²SCAN", "starting_structure": "a calculated one from the Alexandria database"}, "values": {"unscreened_plasma_energy_of_free_electrons_eV": 4.02, "least_unscreened_plasma_energy_over_polarisations_eV": 3.97, "polarisation_of_plasmon_and_onset": "none, as they are those of the mean ε", "lowest_plasmon_eV": 9.27, "interband_onset_eV": null, "reflectance_percent": {"450 nm": 58, "550 nm": 62, "633 nm": 56, "650 nm": 54}, "permittivity_at_633_nm": {"ε1": 22, "ε2": 30}, "interband_ε2": {"0.5 eV": 21, "0.75 eV": 8.0, "1 eV": 10, "1.25 eV": 11, "1.5 eV": 9.4, "2 eV": 31, "3 eV": 14, "5 eV": 7.8}, "colour_CIELAB": {"L*": 82, "a*": -6, "b*": 3, "C*": 6}, "sunlight_absorbed_by_an_opaque_piece_percent": 47, "daylight_through_a_10_nm_film_percent": 11, "width_of_hyperbolic_range_eV": 0.0, "absorption_of_a_small_sphere_in_water_um2_per_um3": {"400 to 700 nm": 11, "700 to 1350 nm": 3.8}, "mean_interband_ε2_from_800_to_2500_nm": 11}, "ground_state": {"method": "r²SCAN", "program": "dft", "energy_above_hull_meV_per_atom": 5, "magnetic_order": "none"}, "notes_on_the_results": {"notes": ["The free electrons' plasma energy is 4.02 eV (4.0 across c and 4.1 along c). The mean ε₁ first rises through zero at 0.87 eV, but with an ε₂ of 8.9 that is too damped to count as a plasmon. The lowest zero that is sharp, or has little loss, is the plasmon at 9.27 eV.", "Up to 8 eV, the mean ε₂ of the transitions between bands has local peaks of 15 at 1.1 eV and 39 at 2.2 eV. It is already over 1 at 0.3 eV, the lowest energy that is looked at, so no onset is given. A clear window, in which it stays under 1 just above the plasmon, is looked for only where the plasmon lies under 5 eV.", "Between 0.5 and 5 eV, a small sphere of it in water absorbs with its most prominent peak at 0.85 eV, where its cross-section for each volume is 10 μm² per μm³ and ε is −2.6 + 7.7i for the polarisation that absorbs most. By 5 eV that cross-section has risen further, to 68. The sphere's plasmon needs ε₁ near −3.5 and a small ε₂.", "From 2.93 eV to 3.30 eV, ε₁ is negative for one polarisation and positive for another, and that is the widest of several such stretches. But to count as hyperbolic it has to be larger in size than ε₂ in both, and no such range is 0.05 eV wide. Within that stretch it comes nearest at 3.09 eV, where ε is −2.8 + 14i across c and 2.7 + 14i along c."]}, "run_times": {"this_property": ["r²SCAN single point with independent-particle optics (8 atoms, 432 k-points, 146 bands, k·p interpolation between the k-points): 1.7 min on 4 vCPUs (AMD EPYC)."]}}